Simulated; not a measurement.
{"property": "formation energy and charge levels of a defect in a 2D semiconductor or insulator", "host": "monolayer GaSe (GaSe type)", "formula": "GaSe", "defect": "P on a site of Se", "symbol": "P_Se", "series": ["Atoms on a site of Se, in monolayer GaSe, with what is put in changing", "Monolayers with P on the site of an anion, with the host changing"], "method": "Plane-wave PAW DFT in our DFT code, on a free-standing monolayer that repeats only in its plane, with no symmetry and no vibrations. r²SCAN+rVV10 made 58 rough relaxations in a cell of 48 sites at one k-point, from different sites, remade bonds, random moves and net spins, and from the lowest neutral shapes among 120 relaxations in the learned potential PET-MAD and in another. r²SCAN+rVV10 relaxed the lowest few at each charge in the main cell of 144 sites at Γ, and HSE06, which has no dispersion here, relaxed the lowest few of those, and each charge's shape at the next. r²SCAN+rVV10 also tried HSE06's lowest. rev-vdW-DF2 relaxed only r²SCAN+rVV10's lowest, or failing that HSE06's. Each of these three functionals has its own lattice, which is held. Forces were brought under 0.025 eV/Å. The charges from −2 to +2 were tried. The screened hybrid is a single point on HSE06's structure. It is r²SCAN with a share of exact exchange that follows the sheet's calculated screening, from 13% at short range to 100% at long range. Spin–orbit coupling is only in the values that name it, which are single points with any moment along the normal. Each listed charge's lowest state in the main cell was tested by our DFT code's search for lower electronic states. A charged cell is corrected to a lone defect by our own form of the dielectric-slab correction (after Komsa and others, Phys. Rev. X 4, 031044), with r²SCAN+rVV10's static polarisabilities and the far atoms' potentials.", "lab_check_and_known_error": "This kind missed its lab check for levels, sites and ionisation energies, and passed it for the type of doping. The levels were measured by tunnelling in Mo and W dichalcogenides on substrates, while these sheets are free, and are themselves uncertain by 0.1 to 0.35 eV. With spin–orbit shifts added, HSE06's one-electron levels missed 21 measured depths by 0.30 eV on average (14% of the gap, against a mark of 10%), mostly by being shallower, and ordered 87% of clearly different pairs rightly. Its charge transition levels missed 12 by 0.29 eV (15%), the screened hybrid's by 0.27 (14%), and both ordered only 55% rightly. HSE06 had the measured type of doping in 24 of 26 cases, and the site, shape or spin in 10 of 14, some of them measured on thicker crystals, and two hosts' ionisation energies missed by 3% on average. Before doubtful measurements were set aside those were 25 of 29, 10 of 15 and, for three hosts, 6%. No formation energy was checked against a measurement. In r²SCAN+rVV10, and mostly in Mo and W dichalcogenides, a cell about twice as large moved formation energies and levels by 0.02 eV on average (under 1% of the mean energy or gap), though a shallow carrier's can move by 0.2. In that functional VASP repeated 49 formation energies to 0.02 eV on average (0.7% of their mean size), and 99 levels to under 0.01 eV (0.3% of the gap). In 59 cases from across this kind, a search with three times the starts found an HSE06 state that was over 0.1 eV lower (4% of a typical gap) at 10 of 195 charges, by up to 0.85 eV, though at none in a Mo or W dichalcogenide.", "definitions": "A defect counts as named while its guests stay near their sites and no other atom leaves its own by most of a bond. Other defects of the same atoms, such as swaps, weren't searched in full. Charge transition levels are thermodynamic, between the lowest shapes and spins found at each charge, and include the weakly screened energy of charging a sheet in vacuum. Of the band gaps, only the screened hybrid's and G₀W₀'s have that energy too, so a level just beyond another method's edge (a negative depth) can be inside a free sheet's gap. The screened hybrid's depths can be a few tenths of an eV too large, as its gap is mostly wider than G₀W₀'s and lacks spin–orbit coupling. A substrate or a dielectric would narrow the gap, and make donors and acceptors shallower. A carrier spreads over the cell if its mean weight on the outer half of the atoms is over 60% of that on all. A charge that is only such a carrier isn't counted, and a method that doesn't hold a charge has no value for its levels. A defect that is positive at mid-gap acts as a donor, and one that is negative as an acceptor, while a neutral one may still be a deep trap. There two charges are given where a level lies within 0.1 eV, and a neutral defect's spread carrier counts as given up. The screening length is 2π times the in-plane polarisability. One-electron levels are Kohn–Sham eigenvalues above that method's valence band, aligned by the far atoms with no charge correction. They're among the ten bands on either side of the last filled one, less those that spread over the cell. Without spin or spin–orbit coupling each holds two electrons. HSE06's solid reservoirs have r²SCAN+rVV10's cells, which are scaled to its own minimum unless they hold layers, chains or molecules. In a limit that is rich in one of the host's elements, the monolayer sets the other's, and no further compound is considered. A method in which the monolayer is unstable against its elements has no such limits. Heights count from the bent sheet, and nearest atoms are in Å from the defect's middle, with z along the normal. Moments are Hirshfeld's. A small v is a vacancy.", "notes": ["At the charge +2, r²SCAN+rVV10 didn't hold a further hole at the defect.", "At the charge -2, r²SCAN+rVV10 didn't hold a further electron at the defect."], "host_values": {"lattice_constants_Å": {"HSE06": [3.776], "r²SCAN+rVV10": [3.751], "rev-vdW-DF2": [3.793]}, "bonds_in_HSE06_Å": {"Ga–Ga": [2.46], "Ga–Se": [2.47]}, "band_gap_eV": {"HSE06": 2.85, "screened hybrid": 3.74, "r²SCAN+rVV10": 2.59, "rev-vdW-DF2": 1.86, "r²SCAN+rVV10 with spin–orbit coupling": 2.57, "G₀W₀ from r²SCAN, on HSE06's structure": 3.68}, "valence_band_from_the_vacuum_eV": {"HSE06": -6.31, "screened hybrid": -6.79, "r²SCAN+rVV10": -6.08, "rev-vdW-DF2": -6.02, "r²SCAN+rVV10 with spin–orbit coupling": -6.06}, "static_screening_length_in_r²SCAN+rVV10_Å": 37.5, "carriers_trapped_by_the_perfect_sheet": {"about": "In the same cells and methods, the sheet with no defect was searched for a pair of holes or of electrons that traps itself, from joined atoms and broken bonds, and in HSE06 for a single carrier, from a few distortions. A positive depth means that they are lower trapped than in the band, and a negative one that the state is metastable. No barrier to trapping was calculated, and none of this was checked against a measurement.", "states": [{"carriers": "two electrons", "structure_in_HSE06": "One Ga lies 0.44 Å inwards and 0.91 Å sideways from a site of Ga, with 2 Ga at 2.42 and 2.65 Å and 2 Se at 2.49 Å. From it, that site's other neighbours are 1 Se at 3.48 Å. One Ga lies 0.45 Å inwards and 0.92 Å sideways from a site of Ga, with 2 Ga at 2.42 and 2.65 Å and 2 Se at 2.48 and 2.50 Å. From it, that site's other neighbours are 1 Se at 3.50 Å. Those two sites are 4.51 Å apart.", "transition": "(0/-2)", "below_the_conduction_band_eV": {"HSE06": -0.55, "screened hybrid": -0.11, "r²SCAN+rVV10": -0.57}}, {"carriers": "a hole", "structure_in_HSE06": "No bond is made or broken. The largest moment is 0.08 μB, on Se.", "transition": "(+1/0)", "above_the_valence_band_eV": {"HSE06": -0.27, "screened hybrid": 0.17}}, {"carriers": "two holes", "structure_in_HSE06": "Of the host's atoms, these have drawn apart: Ga–Ga from 2.46 to 4.26 Å.", "transition": "(+2/0)", "above_the_valence_band_eV": {"HSE06": -0.57, "screened hybrid": -0.21, "r²SCAN+rVV10": -0.91}}]}, "formation_energy_eV_per_formula_unit": {"HSE06": -1.42, "r²SCAN+rVV10": -1.26, "rev-vdW-DF2": -1.06}}, "formation_energy_when_neutral_eV": {"from black P and solid Se (P3_121)": {"HSE06": 1.86, "r²SCAN+rVV10": 1.76, "rev-vdW-DF2": 1.63}, "on the two limits": "They are lower bounds, since a guest's own compounds with the host's elements may form first, which can raise them by several eV.", "Ga-rich, with P from black P": {"HSE06": 0.44, "r²SCAN+rVV10": 0.5, "rev-vdW-DF2": 0.57}, "Se-rich, with P from black P": {"HSE06": 1.86, "r²SCAN+rVV10": 1.76, "rev-vdW-DF2": 1.63}}, "charge_with_the_Fermi_level_at_mid_gap": {"HSE06": "-1", "screened hybrid": "-1", "r²SCAN+rVV10": "-1", "rev-vdW-DF2": "-1"}, "charges_stable_within_the_gap": {"HSE06": [1, 0, -1], "screened hybrid": [1, 0, -1]}, "charge_transition_levels": [{"transition": "(+1/0)", "from_the_vacuum_eV": {"HSE06": -5.9, "screened hybrid": -6.13, "r²SCAN+rVV10": -6.08, "rev-vdW-DF2": -6.02, "r²SCAN+rVV10 with spin–orbit coupling": -6.07}, "above_the_valence_band_eV": {"HSE06": 0.41, "screened hybrid": 0.66, "r²SCAN+rVV10": 0.01, "rev-vdW-DF2": -0.01, "r²SCAN+rVV10 with spin–orbit coupling": -0.02}, "below_the_conduction_band_eV": {"HSE06": 2.44, "screened hybrid": 3.08, "r²SCAN+rVV10": 2.58, "rev-vdW-DF2": 1.87, "r²SCAN+rVV10 with spin–orbit coupling": 2.58}}, {"transition": "(0/-1)", "from_the_vacuum_eV": {"HSE06": -5.15, "screened hybrid": -5.17, "r²SCAN+rVV10": -5.11, "rev-vdW-DF2": -5.2, "r²SCAN+rVV10 with spin–orbit coupling": -5.11}, "above_the_valence_band_eV": {"HSE06": 1.16, "screened hybrid": 1.63, "r²SCAN+rVV10": 0.97, "rev-vdW-DF2": 0.82, "r²SCAN+rVV10 with spin–orbit coupling": 0.95}, "below_the_conduction_band_eV": {"HSE06": 1.69, "screened hybrid": 2.11, "r²SCAN+rVV10": 1.62, "rev-vdW-DF2": 1.04, "r²SCAN+rVV10 with spin–orbit coupling": 1.62}}], "agreement_of_the_methods": "HSE06, r²SCAN+rVV10 and rev-vdW-DF2 agree on the sign of the formation energy from the elements, and span 0.23 eV, or 12% of the largest. HSE06, screened hybrid, r²SCAN+rVV10 and rev-vdW-DF2 agree on its charge at mid-gap. From the vacuum, the 4 functionals' (+1/0) levels span 0.23 eV, or 8% of HSE06's gap. From the vacuum, the 4 functionals' (0/-1) levels span 0.09 eV, or 3% of HSE06's gap.", "states": [{"charge": 1, "method": "HSE06", "net_spin_μB": 0, "structure": "One P lies 1.39 Å inwards and 0.44 Å sideways from a site of Se, with 4 Ga at 2.25 and 2.46 (×3) Å. Of the host's atoms, these have drawn apart: Ga–Ga from 2.46 to 3.38 Å. The sheet bends by 0.3 Å across the cell.", "Bader_charges_e": ["P -0.95"], "one_electron_levels_in_the_gap_eV": {"HSE06": ["2.56: empty, 65% on Ga, 31% on Se", "2.68: empty, 52% on Ga, 40% on Se, 8% on P"], "r²SCAN+rVV10 with spin–orbit coupling": ["2.13 (×2): empty", "2.25 (×2): empty", "2.43 (×2): empty", "2.48 (×2): empty"]}, "charge_correction_eV": 0.75, "nearest_atoms": ["P 0.19 0.11 0.96", "Ga 1.85 1.06 2.16", "Ga 1.27 0.74 -1.15", "Ga -0.09 -2.33 0.85", "Ga -2.07 1.09 0.85", "Se -1.99 -3.25 2.15", "Se -3.80 -0.10 2.15", "Ga -0.26 -2.44 -1.59", "Ga -2.25 0.99 -1.59", "Se -0.34 -0.20 -2.69", "Se 1.61 -3.35 2.30", "Se -2.10 3.07 2.30"], "next_states_found": [{"higher_by_eV": {"HSE06": 0.41}, "net_spin_μB": 0, "structure": "One P lies 0.45 Å inwards from a site of Se, with 3 Ga at 2.31 Å."}]}, {"charge": 0, "method": "HSE06", "net_spin_μB": 1, "structure": "One P lies 0.30 Å inwards from a site of Se, with 3 Ga at 2.33 Å.", "largest_moments_μB": ["P 0.52"], "Bader_charges_e": ["P -0.73"], "one_electron_levels_in_the_gap_eV": {"HSE06": ["0.17: up, filled, 49% on Se, 35% on Ga, 16% on P", "0.01 (×2): down, filled, 62% on Se, 37% on Ga", "1.19: down, empty, 44% on P, 32% on Ga, 23% on Se"], "r²SCAN+rVV10 with spin–orbit coupling": ["0.00: filled", "0.18: filled", "0.75: empty"]}, "nearest_atoms": ["P 0.00 0.00 2.10", "Ga -1.89 1.09 1.27", "Ga 0.00 -2.18 1.27", "Ga 1.89 1.09 1.27", "Se 3.80 0.00 2.39", "Se 1.90 3.29 2.39", "Se -1.90 3.29 2.39", "Se 1.90 -3.29 2.39", "Se -1.90 -3.29 2.39", "Se -3.79 0.00 2.39"], "next_states_found": [{"higher_by_eV": {"HSE06": 0.97}, "net_spin_μB": 1, "structure": "One Ga lies 1.57 Å outwards and 0.15 Å sideways from a site of Ga, with 1 P at 2.35 Å and 2 Se at 2.49 Å. From it, that site's other neighbours are 1 Ga at 3.93 Å. One P lies 1.27 Å inwards and 0.51 Å sideways from a site of Se, with 4 Ga at 2.35 and 2.42 (×3) Å. Those two sites are 2.47 Å apart. The sheet bends by 0.3 Å across the cell."}]}, {"charge": -1, "method": "HSE06", "net_spin_μB": 0, "structure": "One P lies 0.08 Å outwards from a site of Se, with 3 Ga at 2.33 Å.", "Bader_charges_e": ["P -0.83"], "one_electron_levels_in_the_gap_eV": {"HSE06": ["0.10 (×2): filled, 61% on Se, 37% on Ga", "0.50: filled, 36% on Se, 35% on Ga, 28% on P"], "r²SCAN+rVV10 with spin–orbit coupling": ["0.09 (×4): filled", "0.49 (×2): filled"]}, "charge_correction_eV": 0.74, "nearest_atoms": ["P 0.00 0.00 2.51", "Ga 1.74 1.00 1.33", "Ga 0.00 -2.01 1.33", "Ga -1.74 1.01 1.33", "Se 1.89 3.27 2.39", "Se -1.89 3.27 2.40", "Se 1.89 -3.27 2.40", "Se 3.78 0.00 2.40", "Se -1.89 -3.27 2.40", "Se -3.78 0.00 2.40"]}], "lowest_neutral_shapes_of_the_search": [{"method": "r²SCAN+rVV10, roughly, in the small cell", "above_the_lowest_eV": 0.0, "net_spin_μB": 1, "structure": "One P lies 0.27 Å inwards from a site of Se, with 3 Ga at 2.32 Å."}, {"method": "r²SCAN+rVV10, roughly, in the small cell", "above_the_lowest_eV": 1.16, "net_spin_μB": 1, "structure": "One Ga lies 1.57 Å outwards and 0.11 Å sideways from a site of Ga, with 1 P at 2.33 Å and 2 Se at 2.48 Å. From it, that site's other neighbours are 1 Ga at 3.89 Å. One P lies 1.26 Å inwards and 0.52 Å sideways from a site of Se, with 4 Ga at 2.33 and 2.41 (×3) Å. Those two sites are 2.46 Å apart. The sheet bends by 0.2 Å across the cell."}], "run_times": ["r²SCAN+rVV10 single point in our DFT code (48 atoms): 17 s on 4 vCPUs (AMD EPYC).", "r²SCAN+rVV10 rough relaxations of the search, up to eight in turn, in our DFT code, 14 runs (48 atoms): 54 to 2,835 s each on 4 vCPUs (AMD EPYC, Intel Xeon).", "relaxations with a learned potential, and not DFT (48 atoms): 8 s on one shared H100.", "relaxations with the learned potential PET-MAD, and not DFT (48 atoms): 114 s on 16 vCPUs (AMD EPYC).", "r²SCAN+rVV10 single point in our DFT code, 5 runs (144 atoms): 64 to 185 s each on 16 vCPUs (AMD EPYC, Intel Xeon).", "r²SCAN+rVV10 relaxation in our DFT code, 9 runs (144 atoms): 90 to 913 s each on 16 vCPUs (AMD EPYC, Intel Xeon).", "HSE06 single point in our DFT code (144 atoms): 14 s on one H200.", "HSE06 relaxation in our DFT code, 8 runs (144 atoms): 179 to 749 s each on 16 vCPUs (AMD EPYC, Intel Xeon).", "HSE06 search for a lower electronic state in our DFT code, 3 runs (144 atoms): 39 to 52 s each on one H200.", "r²SCAN+rVV10 search for a lower electronic state in our DFT code, 3 runs (144 atoms): 337 to 486 s each on 16 vCPUs (Intel Xeon).", "screened hybrid single point in our DFT code (144 atoms): 48 s on one H200.", "screened hybrid single point with a search for a lower electronic state in our DFT code, 3 runs (144 atoms): 56 to 135 s each on one H200.", "rev-vdW-DF2 single point in our DFT code (144 atoms): 47 s on 16 vCPUs (AMD EPYC).", "rev-vdW-DF2 relaxation with a search for a lower electronic state in our DFT code, 3 runs (144 atoms): 99 to 305 s each on 16 vCPUs (AMD EPYC, Intel Xeon).", "r²SCAN+rVV10 spin–orbit single point in our DFT code (144 atoms): 16 s on one H200.", "r²SCAN+rVV10 spin–orbit single point with a search for a lower electronic state in our DFT code, 3 runs (144 atoms): 16 to 41 s each on one H200."]}